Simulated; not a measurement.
{"formula": "CeRh2Sn", "space_group": "Amm2", "property": "relaxed structure and formation energy", "method": {"name": "r²SCAN", "program": "dft", "known_error": "On alloys and other crystals with few anions or none in our tests, it missed measured formation enthalpies by 0.05 eV per atom and volumes by 1.5% on average. Its competing phases and elements may have used any of our builds. Put on one zero, their energies agreed within 0.13 meV per atom in nine of ten, but about one magnetic run in fifty ended in another state."}, "notes": ["A learned potential took the relaxation's first steps, and DFT finished it. No distortion of lower symmetry was looked for, except any that an order of spins or orbitals brings, so the crystal may be unstable against one.", "The values with spin–orbit coupling rest on a further run, with no atom moved. All the others leave it out.", "The hull is built from a list of measured and predicted phases of these elements, in the same method. Most of those were relaxed by a learned potential and then loosely by DFT, which in a few left the potential's cell as it was.", "In our tests the cohesive energies of 22 transition metals missed by 0.4 eV per atom on average, and a compound carries its elements' errors in proportion.", "The states at the Fermi level are averaged over about 0.1 eV.", "A label such as Rh1 counts that element's sites, in the structure's order.", "The formation energy is relative to fcc Ce, fcc Rh and grey Sn.", "r²SCAN leaves the 4f electron of trivalent Ce at the Fermi level, which can make an insulator a metal. A partly filled 4f shell has several states in r²SCAN, and a calculation can end in one that is up to 0.1 eV per atom above the lowest. r²SCAN puts grey tin, the reference for Sn, about 0.1 eV per atom too far below white tin, the metal (against the real difference in Mehl et al., arXiv:2010.07168). So a metal's formation energy can be about 0.1 eV too high for each Sn atom, as our fit to measured intermetallics also finds, with a wide scatter. That changes its energy above the hull only where elemental Sn is a competing phase."], "structure": {"cell": {"a": 4.208, "b": 3.72, "c": 9.866}, "sites": [["Ce", "2a", 0, 0, 0], ["Rh", "2a", 0, 0, 0.2567], ["Rh", "2b", 0.5, 0, 0.4379], ["Sn", "2b", 0.5, 0, 0.7135]], "relaxed_in": "r²SCAN", "before_relaxation": {"source": "a guess, made by putting other elements into another crystal's structure, and relaxing or resizing it with learned potentials", "space_group": "Amm2", "cell": {"a": 4.213, "b": 3.731, "c": 9.861}, "sites": [["Ce", "2a", 0, 0, 0], ["Rh", "2a", 0, 0, 0.2574], ["Rh", "2b", 0.5, 0, 0.4377], ["Sn", "2b", 0.5, 0, 0.713]]}}, "values": {"formation_energy_eV_per_atom": -0.84, "energy_above_hull_meV_per_atom": 0, "cohesive_energy_eV_per_atom": 5.37, "band_gap_eV": 0.0, "states_at_fermi_level_per_eV_per_atom": 0.36, "unenhanced_sommerfeld_coefficient_mJ_per_K2_per_mol_of_atoms": 0.85, "density_g_per_cm3": 9.99, "volume_Å3_per_atom": 19.31, "magnetic_order": "none", "formation_energy_with_spin_orbit_eV_per_atom": -0.839, "band_gap_with_spin_orbit_eV": 0.0, "states_at_fermi_level_with_spin_orbit_per_eV_per_atom": 0.37, "dimensions_of_bonding": 3, "is_polar": true, "nearest_neighbours_Å": {"Ce–Rh": 2.53, "Rh–Sn": 2.72}, "neighbours": {"Ce": "7 Rh (1 at 2.53, 4 at 2.87 and 2 at 3.04 Å), 6 Sn (4 at 3.51 and 2 at 3.52 Å) and 2 Ce at 3.72 Å", "Rh1": "3 Ce (1 at 2.53 and 2 at 3.04 Å), 2 Rh at 2.76 Å and 4 Sn at 2.84 Å", "Rh2": "3 Sn (1 at 2.72 and 2 at 2.89 Å), 2 Rh at 2.76 Å and 4 Ce at 2.87 Å", "Sn": "7 Rh (1 at 2.72, 4 at 2.84 and 2 at 2.89 Å) and 6 Ce (4 at 3.51 and 2 at 3.52 Å)"}, "shortest_distances_of_other_pairs_Å": {"Sn–Sn": 3.72}, "lowest_mixture_of_other_formulas": [{"formula": "Ce2Rh4Sn3", "space_group": "Cmce", "share_of_atoms": 0.45, "formation_energy_eV_per_atom": -0.796, "structure_is_from": "Alexandria"}, {"formula": "Ce2Rh5Sn", "space_group": "Pbam", "share_of_atoms": 0.4, "formation_energy_eV_per_atom": -0.797, "structure_is_by_analogy": true}, {"formula": "CeRhSn", "space_group": "P-62m", "share_of_atoms": 0.15, "formation_energy_eV_per_atom": -0.927, "structure_is_from": "the Materials Project"}], "energy_above_that_mixture_meV_per_atom": -24}, "notes_on_the_results": {"notes": ["Learned potentials relaxed some other structures of this formula and put them higher, and DFT didn't calculate them. The nearest are in space groups P6_3/mmc, Fm-3m and Cmcm, and are estimated to lie about 60, 140 and 145 meV per atom higher.", "The relaxed crystal is itself among the listed phases, one built by analogy with a form of CeThRh₂.", "No lower state came from starting with parallel or opposed spins."]}, "run_times": {"relaxation_and_ground_state": ["The learned potential PET-MAD, first guess at the structure, which DFT may not use (4 atoms): 9 s on 4 vCPUs (Intel Xeon).", "r²SCAN single point, 11 runs: from 6 s (4 atoms, 540 k-points, light settings) to 17 s (8 atoms, 240 k-points, spin-polarised, light settings) on 4 vCPUs, summing to 1.8 min.", "r²SCAN single point (8 atoms, 270 k-points, spin-polarised, light settings): 21 s on 16 vCPUs (Intel Xeon).", "r²SCAN relaxation (4 atoms, 480 k-points, 6 steps): 23 s on 4 vCPUs (Intel Xeon).", "r²SCAN relaxation (4 atoms, 2,880 k-points, 6 steps): 47 s on 16 vCPUs (Intel Xeon).", "r²SCAN single point with band energies (4 atoms, 576 k-points, bands at 456 k-points): 19 s on 4 vCPUs (AMD EPYC).", "r²SCAN single point with density of states (4 atoms, 1,944 k-points): 21 s on 4 vCPUs (AMD EPYC).", "r²SCAN+SOC single point with density of states (4 atoms, 1,944 k-points): 46 s on 16 vCPUs (Intel Xeon).", "Together these used 42 vCPU-minutes."]}}